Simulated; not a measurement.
{"formula": "LiFeVSe3", "space_group": "P2_1/m", "property": "Bader charges", "method": {"name": "r²SCAN, with Bader's analysis of the density", "program": "our DFT code", "known_error": "In our tests on over 100 crystals, our DFT code's and VASP's mean charges of an element differed by 0.01 e in the median, and by about 0.3 e at most, in perchlorates, where our DFT code's match a calculation with all the electrons."}, "notes": ["Sites are numbered by element in the order of the structure's list, and are given only where an element's atoms differ by 0.05 e or more.", "A Bader charge is not an oxidation state: in a salt it's usually smaller, and in an alloy it also counts how the atoms share the space.", "Our own script averages the atoms' charges, and gives any maximum of the density on a bond between two like atoms of a non-metal or metalloid to those atoms.", "Electrons between the atoms, as in an electride, count as an atom's unless the density has a maximum there.", "The remaining notes are on the crystal's structure and ground state.", "r²SCAN can give a metal moments that are too large, or that the real one lacks, and can choose the wrong order."], "caution": "The crystal's structure or ground state is in some doubt; see the notes after the results.", "structure": {"cell": {"a": 7.378, "b": 3.6, "c": 9.057, "beta": 105.68}, "sites": [["Li", "2e", 0.262, 0.25, 0.245], ["Fe", "2e", 0.4171, 0.25, 0.9037], ["V", "2e", 0.8174, 0.25, 0.3331], ["Se", "2e", 0.4187, 0.25, 0.6445], ["Se", "2e", 0.7718, 0.25, 0.0345], ["Se", "2e", 0.926, 0.25, 0.6334]], "relaxed_in": "r²SCAN", "starting_structure": "a calculated one from the Open Quantum Materials Database"}, "values": {"mean_charges_e": {"Li": 0.91, "Fe": 0.69, "V": 1.38, "Se": -1.0}, "charges_of_unlike_sites_e": {"Se1": -0.99, "Se2": -0.94, "Se3": -1.06}, "mean_basin_volumes_Å3": {"Li": 4.2, "Fe": 12.3, "V": 10.5, "Se": 29.6}}, "ground_state": {"method": "r²SCAN", "program": "our DFT code", "energy_above_hull_meV_per_atom": 48, "magnetic_order": "antiferromagnetic", "kind_of_order_is_decided_in_this_method": false}, "notes_on_the_results": {"notes": ["The remaining notes are on the crystal's structure and ground state.", "The magnetic order is undecided, since the lowest states are too close to rank with confidence.", "The ground state's bands, in r²SCAN, touch or overlap only slightly, and that functional can close a real gap."]}, "run_times": {"this_property": ["Our DFT code, r²SCAN single point with Bader charges (24 atoms, 180 k-points, spin-polarised): 4.1 min on 16 vCPUs (Intel Xeon)."]}}